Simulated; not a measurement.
{"formula": "ZnS", "space_group": "R3m", "property": "electronic permittivity and Born charges", "method": {"name": "HSE06 perturbation theory, with the ions held, on the structure from r²SCAN", "program": "dft", "known_error": "In our tests of HSE06 on 19 crystals without moments, the electronic permittivity was typically 2% from the measured one, and at worst 35% too low."}, "notes": ["The indices and the reflectance, at normal incidence, hold well below the gap and above the vibrations, and the polarisability is by Clausius and Mossotti's relation. A single permittivity is a mean over directions, and the single index and the reflectance follow from the mean electronic permittivity. The principal indices are listed lowest first, and the birefringence is their spread.", "Tensors have x along a and y in the plane of a and b, and a Born tensor is that of the atom at its site's listed position, with a row for each direction of the field. An element's sites are numbered in the structure's order.", "The structure's stability wasn't tested in HSE06.", "The remaining notes are on the crystal's structure and ground state.", "The gap in r²SCAN is typically 20 to 30% too narrow, by our tests."], "values": {"electronic_permittivity": 5.12, "refractive_index": 2.26, "principal_refractive_indices": [2.255, 2.255, 2.274], "birefringence": 0.019, "reflectance_below_the_gap": 0.15, "electronic_polarisability_Å3_per_formula_unit": 5.41, "electronic_permittivity_tensor": [[5.09, 0, 0], [0, 5.09, 0], [0, 0, 5.17]], "born_charges_e": [{"site": "Zn1", "mean": 2.0, "tensor": [[1.99, 0, 0], [0, 1.99, 0], [0, 0, 2.01]]}, {"site": "Zn2", "mean": 1.99, "tensor": [[1.96, 0, 0], [0, 1.96, 0], [0, 0, 2.05]]}, {"site": "Zn3", "mean": 1.99, "tensor": [[1.97, 0, 0], [0, 1.97, 0], [0, 0, 2.05]]}, {"site": "Zn4", "mean": 1.99, "tensor": [[1.96, 0, 0], [0, 1.96, 0], [0, 0, 2.04]]}, {"site": "Zn5", "mean": 1.98, "tensor": [[1.96, 0, 0], [0, 1.96, 0], [0, 0, 2.04]]}, {"site": "S1", "mean": -1.99, "tensor": [[-1.96, 0, 0], [0, -1.96, 0], [0, 0, -2.05]]}, {"site": "S2", "mean": -1.99, "tensor": [[-1.96, 0, 0], [0, -1.96, 0], [0, 0, -2.05]]}, {"site": "S3", "mean": -1.99, "tensor": [[-1.98, 0, 0], [0, -1.98, 0], [0, 0, -2.02]]}, {"site": "S4", "mean": -1.98, "tensor": [[-1.95, 0, 0], [0, -1.95, 0], [0, 0, -2.04]]}, {"site": "S5", "mean": -1.99, "tensor": [[-1.97, 0, 0], [0, -1.97, 0], [0, 0, -2.03]]}]}, "measured": ["Measured on ZnS (phase not stated): electronic permittivity 5.14 (298 K).", "Measured on ZnS (phase not stated): electronic permittivity 5.2.", "Measured on ZnS (phase not stated): electronic permittivity 5.07 (square of refractive index, labelled sodium D line).", "Measured on ZnS (zincblende, F-43m): refractive index 2.3.", "Measured on ZnS (phase not stated): refractive index 2.3 (approximate).", "Measured on ZnS (phase not stated): refractive index 2.37 (bulk value).", "Measured on ZnS (wurtzite, P63mc): size of the birefringence 0.004 (single crystal, at 1400 nm)."], "structure": {"cell": {"a": 3.807, "c": 46.802}, "sites": [["Zn", "3a", 0, 0, 0], ["Zn", "3a", 0, 0, 0.1334], ["Zn", "3a", 0, 0, 0.2667], ["Zn", "3a", 0, 0, 0.4001], ["Zn", "3a", 0, 0, 0.5335], ["S", "3a", 0, 0, 0.0499], ["S", "3a", 0, 0, 0.1833], ["S", "3a", 0, 0, 0.3166], ["S", "3a", 0, 0, 0.45], ["S", "3a", 0, 0, 0.5834]], "relaxed_in": "r²SCAN", "starting_structure": "a measured one from the Crystallography Open Database"}, "ground_state": {"method": "r²SCAN", "program": "dft", "energy_above_hull_meV_per_atom": 0, "magnetic_order": "none"}, "notes_on_the_results": {"notes": ["The field's k-mesh was a little too coarse. So the response is corrected by two thirds of the change that r²SCAN shows from that mesh to a converged one, since HSE06's electronic permittivity changed by about that share in our tests. Uncorrected, its mean is 5.02."]}, "run_times": {"this_property": ["HSE06 single point (10 atoms, 25 k-points): 14 s on 16 vCPUs (AMD EPYC).", "HSE06 DFPT permittivity and Born charges with their ground state (10 atoms, 25 k-points): 3.0 min on 16 vCPUs (AMD EPYC).", "r²SCAN DFPT permittivity and Born charges with their ground state (10 atoms, 25 k-points): 85 s on 4 vCPUs (AMD EPYC).", "r²SCAN DFPT permittivity and Born charges with their ground state (10 atoms, 100 k-points, 240-point k-mesh for the field's response in a reduced basis): 2.9 min on 16 vCPUs (AMD EPYC).", "Together these used 1.7 vCPU-hours."]}}